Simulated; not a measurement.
{"formula": "Y2ScCuAl3Ge2", "space_group": "Amm2", "property": "orbital make-up of the electronic states", "method": {"name": "r²SCAN, with Löwdin's projections of the states", "program": "our DFT code", "known_error": "In our tests on 61 crystals, our DFT code and VASP agreed within 0.05 eV on a centre and 1 point on a share nine times in ten, but another choice of orbitals often changes a share by 10 to 60% of itself, and typically moves a centre by 0.1 eV, or by 0.3 for an early metal's d and 0.7 for a metal's p."}, "notes": ["Our DFT code projects the states on free atoms' orbitals, made orthogonal by Löwdin's method, and our own script averages over energy, so counts and shares are approximate.", "A shell's centre is the mean energy of the middle 80% of its filled states, over all its element's atoms, and its marks are the means around their 10% and 90% points. Its count includes its share of the bonds, so a formally empty shell has one too.", "Densities of states are of both spins, and are converged to about 5%, except beside narrow peaks and in dips. Those at the Fermi level are averaged over about 0.1 eV, so beside a steep edge they take in its tail.", "The rest of the states lies in shells that aren't named, such as most elements' outer s, or in no orbital, as between the atoms. Most metals' empty p shells aren't projected on, so their neighbours' counts and shares take in part of that weight.", "The d shells of Y and Sc are wide enough to take in part of the neighbours' states, so their weight in the filled states and at the Fermi level can be too high."], "values": {"filled_shells": {"Y 4d": {"electrons_per_atom": 2.3, "centre_eV": -2.61, "lower_mark_eV": -7.1, "upper_mark_eV": -0.4}, "Sc 3d": {"electrons_per_atom": 1.9, "centre_eV": -2.05, "lower_mark_eV": -5.9, "upper_mark_eV": -0.3}, "Cu 3d": {"electrons_per_atom": 9.7, "centre_eV": -3.98, "lower_mark_eV": -4.6, "upper_mark_eV": -3.2}, "Al 3p": {"electrons_per_atom": 2.3, "centre_eV": -3.54, "lower_mark_eV": -8.3, "upper_mark_eV": -0.9}, "Ge 4s": {"electrons_per_atom": 1.3, "centre_eV": -9.1, "lower_mark_eV": -10.3, "upper_mark_eV": -4.7}, "Ge 4p": {"electrons_per_atom": 3.1, "centre_eV": -3.05, "lower_mark_eV": -5.7, "upper_mark_eV": -1.3}}, "states_at_the_fermi_level_per_eV_per_atom": 0.4, "mean_states_per_eV_per_atom_in_ranges_from_the_fermi_level": {"−1.5 to 0 eV": 0.34, "−0.3 to 0 eV": 0.45, "0 to 0.3 eV": 0.38, "0 to 1.5 eV": 0.49}, "shares_at_the_fermi_level_percent": {"Y 4d": 33, "Sc 3d": 20, "Al 3p": 18, "Ge 4p": 14, "Cu 3d": 4, "Ge 4s": 1, "the rest": 10}, "states_at_the_fermi_level_per_eV_per_atom_of_its_element": {"Y 4d": 0.59, "Sc 3d": 0.72, "Cu 3d": 0.14, "Al 3p": 0.21, "Ge 4s": 0.02, "Ge 4p": 0.24}}, "structure": {"cell": {"a": 4.096, "b": 11.922, "c": 6.931}, "sites": [["Y", "4d", 0, 0.2016, 0], ["Sc", "2a", 0, 0, 0.3951], ["Cu", "2a", 0, 0, 0.783], ["Al", "2b", 0.5, 0, 0.0273], ["Al", "4e", 0.5, 0.1154, 0.6779], ["Ge", "4e", 0.5, 0.1597, 0.3]], "relaxed_in": "r²SCAN", "starting_structure": "a calculated one from the Open Quantum Materials Database"}, "ground_state": {"method": "r²SCAN", "program": "our DFT code", "energy_above_hull_meV_per_atom": 7, "magnetic_order": "none"}, "notes_on_the_results": {"notes": ["Energies are from the Fermi level, and states are counted down to −12 eV, or −17 for Y 4d, Sc 3d, Al 3p, Ge 4s and Ge 4p. A shell may have gaps between its marks, so its centre is a mean and needn't be a level. Weight in a distant band can pull a mark far out, and the centre too.", "Within 1.5 eV of the Fermi level the density of states, per eV and atom and averaged over about 0.1 eV, is highest (0.91) at +1.25 eV. Within 1.5 eV of the Fermi level it is lowest (0.15) at −0.95 eV."]}, "run_times": {"this_property": ["Our DFT code, r²SCAN single point with density of states (9 atoms, 324 k-points, 1,936-point k-mesh for the density of states): 34 s on 16 vCPUs (AMD EPYC)."]}}